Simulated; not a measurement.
{"formula": "Sr8NiCu2", "space_group": "C2/m", "property": "magnetic ground state among collinear orders", "method": {"name": "r²SCAN+rVV10", "program": "dft", "known_error": "On metals of V to Ni other than oxides and halides in our tests, it told rightly whether a magnet has a net moment or is an antiferromagnet in 82 of 96, made strong magnets' net moments 14% too large on average, and gave moments to 13 of 22 that have no magnetic order. Its competing phases and elements may have used any of our builds. Put on one zero, their energies agreed within 0.13 meV per atom in nine of ten, but about one magnetic run in fifty ended in another state."}, "notes": ["The moments are spins alone, and a site's is that within a sphere whose radius is about 0.4 of its atom's shortest bond.", "r²SCAN+rVV10 can give a metal moments that are too large, or that the real one lacks, and can choose the wrong order."], "caution": "Some of these results are doubtful; see the notes after them.", "structure": {"cell": {"a": 14.27, "b": 8.05, "c": 7.999, "beta": 90.59}, "sites": [["Sr", "4i", 0.1978, 0, 0.1187], ["Sr", "4i", 0.2871, 0, 0.608], ["Sr", "8j", 0.0398, 0.247, 0.7507], ["Ni", "2a", 0, 0, 0], ["Cu", "4i", 0.0814, 0, 0.4579]], "relaxed_in": "r²SCAN+rVV10", "starting_structure": "a calculated one from the Alexandria database"}, "values": {"magnetic_order": "ferromagnetic", "kind_of_order_is_decided_in_this_method": false, "net_moment_μB_per_formula_unit": 0.14, "magnetisation_T": 0.003, "site_moments_μB": {"Ni": 0.07}, "spin_polarisation_at_fermi_level_percent": -20, "list_of_orders": [{"order": "parallel spins", "energy_meV_per_magnetic_atom": 0}, {"order": "no moments", "energy_meV_per_magnetic_atom": 33}]}, "ground_state": {"method": "r²SCAN+rVV10", "program": "dft", "energy_above_hull_meV_per_atom": 92}, "notes_on_the_results": {"notes": ["By their coarse meshes of k-points, the list's energies can be several meV off.", "The polarisation is averaged over about 0.1 eV, and is negative since it favours the minority spin.", "The magnetic order is undecided, since no order with opposed spins was tried. The values are for parallel spins.", "This is the lowest state found from two collinear starts. The list's distances and energies, per Ni, are from rougher runs with fewer k-points, on the structure relaxed from parallel spins. With the two compared states relaxed and with the full k-points, the best other state lies 38 meV per Ni higher."]}}